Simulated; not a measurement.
{"formula": "Zr6IrSe2", "space_group": "P-62m", "property": "orbital make-up of the electronic states", "method": {"name": "r²SCAN, with Löwdin's projections of the states", "program": "our DFT code", "known_error": "In our tests on 61 crystals, our DFT code and VASP agreed within 0.05 eV on a centre and 1 point on a share nine times in ten, but another choice of orbitals often changes a share by 10 to 60% of itself, and typically moves a centre by 0.1 eV, or by 0.3 for an early metal's d and 0.7 for a metal's p."}, "notes": ["Our DFT code projects the states on free atoms' orbitals, made orthogonal by Löwdin's method, and our own script averages over energy, so counts and shares are approximate.", "A shell's centre is the mean energy of the middle 80% of its filled states, over all its element's atoms, and its marks are the means around their 10% and 90% points. Its count includes its share of the bonds, so a formally empty shell has one too.", "Energies are from the Fermi level, and states are counted down to −12 eV, or −17 for Zr 4d and Se 4p. A shell may have gaps between its marks, so its centre is a mean and needn't be a level. Weight in a distant band can pull a mark far out, and the centre too.", "Densities of states are of both spins, and are converged to about 5%, except beside narrow peaks and in dips. Those at the Fermi level are averaged over about 0.1 eV, so beside a steep edge they take in its tail.", "The rest of the states lies in shells that aren't named, such as most elements' outer s, or in no orbital, as between the atoms. Most metals' empty p shells aren't projected on, so their neighbours' counts and shares take in part of that weight.", "These states are calculated without spin–orbit coupling, which would split Ir 5d and Se 4p."], "values": {"filled_shells": {"Zr 4d": {"electrons_per_atom": 3.2, "centre_eV": -2.04, "lower_mark_eV": -5.5, "upper_mark_eV": -0.4}, "Ir 5d": {"electrons_per_atom": 7.8, "centre_eV": -3.58, "lower_mark_eV": -4.1, "upper_mark_eV": -1.9}, "Se 4p": {"electrons_per_atom": 4.4, "centre_eV": -5.61, "lower_mark_eV": -6.6, "upper_mark_eV": -3.7}}, "states_at_the_fermi_level_per_eV_per_atom": 0.51, "mean_states_per_eV_per_atom_in_ranges_from_the_fermi_level": {"−1.5 to 0 eV": 0.88, "−0.3 to 0 eV": 0.63, "0 to 0.3 eV": 0.44, "0 to 1.5 eV": 0.69}, "shares_at_the_fermi_level_percent": {"Zr 4d": 82, "Ir 5d": 6, "Se 4p": 2, "the rest": 10}, "states_at_the_fermi_level_per_eV_per_atom_of_its_element": {"Zr 4d": 0.63, "Ir 5d": 0.28, "Se 4p": 0.04}}, "structure": {"cell": {"a": 7.561, "c": 3.642}, "sites": [["Zr", "3f", 0.4149, 0, 0], ["Zr", "3g", 0.7445, 0, 0.5], ["Ir", "1a", 0, 0, 0], ["Se", "2d", "1/3", "2/3", 0.5]], "relaxed_in": "r²SCAN", "starting_structure": "a calculated one from the Alexandria database"}, "ground_state": {"method": "r²SCAN", "program": "our DFT code", "energy_above_hull_meV_per_atom": 49, "magnetic_order": "none"}, "notes_on_the_results": {"notes": ["Within 1.5 eV of the Fermi level the density of states, per eV and atom and averaged over about 0.1 eV, is highest (1.39) at −1.20 eV. It stays above half of that from −1.78 to −0.78 eV, which reaches beyond those 1.5 eV. Within 1.5 eV of the Fermi level it is lowest (0.41) at +0.25 eV."]}, "run_times": {"this_property": ["Our DFT code, r²SCAN single point with density of states (9 atoms, 360 k-points, 1,800-point k-mesh for the density of states): 23 s on 16 vCPUs (AMD EPYC)."]}}